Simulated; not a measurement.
{"formula": "Mg2Al3", "space_group": "R-3m", "property": "optical response and colour of a metal", "method": {"name": "r²SCAN", "program": "dft", "known_error": "In our tests on 21 metals, its reflectance near 633 nm missed the measured one by 4 percentage points in the median, but by 19 to 28 in copper, TiN and AuAl₂, and in an earlier test by 38 in VN."}, "notes": ["The spectrum is that of independent particles, without local fields or spin–orbit coupling. The free electrons' damping isn't calculated, but taken as 0.1 eV. The transitions between bands are smeared by 0.1 eV, and their lifetimes, which would smooth peaks and dips, are left out.", "A reflectance is a flat surface's at normal incidence, and the colour is that of its mirror reflection in daylight. They and ε are means over polarisations. The film is free-standing and has that mean ε, and the sunlight is AM1.5G. The sphere is far smaller than the wavelength, and a value for a range is a mean over photon energy.", "The lowest plasmon is taken as the first energy at which ε₁ rises through zero with an ε₂ under 2, or under 5 if that zero is sharp. The strongest peak of energy loss can lie far higher. Over 8 eV ε₁ often grazes zero, so the plasmon can be many eV wide, and another zero could have counted. Its energy hasn't been tested against measurement."], "structure": {"cell": {"a": 2.972, "c": 36.139}, "sites": [["Mg", "6c", 0, 0, 0.2039], ["Al", "3a", 0, 0, 0], ["Al", "6c", 0, 0, 0.3951]], "relaxed_in": "r²SCAN", "starting_structure": "a calculated one from the Alexandria database"}, "values": {"unscreened_plasma_energy_of_free_electrons_eV": 8.94, "least_unscreened_plasma_energy_over_polarisations_eV": 8.79, "polarisation_of_plasmon_and_onset": "none, as they are those of the mean ε", "lowest_plasmon_eV": 13.78, "interband_onset_eV": null, "reflectance_percent": {"450 nm": 91, "550 nm": 89, "633 nm": 87, "650 nm": 88}, "permittivity_at_633_nm": {"ε1": -39, "ε2": 19}, "interband_ε2": {"0.5 eV": 161, "0.75 eV": 124, "1 eV": 80, "1.25 eV": 46, "1.5 eV": 30, "2 eV": 18, "3 eV": 4.5, "5 eV": 0.97}, "plasmonic_quality_−ε1/ε2_at_633_nm": 2.0, "colour_CIELAB": {"L*": 95, "a*": 0, "b*": -2, "C*": 2}, "sunlight_absorbed_by_an_opaque_piece_percent": 10, "daylight_through_a_10_nm_film_percent": 12, "width_of_hyperbolic_range_eV": 0.0, "absorption_of_a_small_sphere_in_water_um2_per_um3": {"400 to 700 nm": 3.3, "700 to 1350 nm": 0.9}, "mean_interband_ε2_from_800_to_2500_nm": 82}, "ground_state": {"method": "r²SCAN", "program": "dft", "energy_above_hull_meV_per_atom": 68, "magnetic_order": "none"}, "notes_on_the_results": {"notes": ["The free electrons' plasma energy is 8.94 eV (9.0 across c and 8.8 along c). With the transitions between bands, the lowest plasmon lies at 13.78 eV, where the mean ε₁ rises through zero and ε₂, with the free electrons' part, is 0.05.", "The mean ε₂ of the transitions between bands is already over 1 at 0.3 eV, the lowest energy that is looked at, so no onset is given. A clear window, in which it stays under 1 just above the plasmon, is looked for only where the plasmon lies under 5 eV.", "At 633 nm, by axis, ε is −44 + 15i across c and −29 + 27i along c. Depending on the polarisation, it reflects 91% across c and 80% along c, a contrast of 11 points.", "The absorption of a small sphere of it in water has no strong, clear peak between 0.5 and 5 eV, but rises to 46 μm² per μm³ by 5 eV. The sphere's plasmon needs ε₁ near −3.5 and a small ε₂."]}, "run_times": {"this_property": ["r²SCAN single point with independent-particle optics (5 atoms, 675 k-points, 44 bands, k·p interpolation between the k-points): 59 s on 4 vCPUs (AMD EPYC)."]}}